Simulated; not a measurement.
{"formula": "LaY3O6", "space_group": "C2", "property": "point defect", "of": {"defect": "interstitial O"}, "method": {"name": "HSE06 supercell at one k-point, with the atoms held where r²SCAN left them after a search in PBEsol, and corrected for its size", "program": "VASP 6.6.1, with our DFT code for the band gap and the permittivities, and pydefect 0.10.1 for the correction"}, "notes": ["Charges from 0 to −2 were calculated, in a supercell of 80 atoms whose images lie 10.8 Å apart. There, at one mean-value k-point, away from Γ, VASP relaxed eleven defect structures with PBEsol, and then, with r²SCAN, the best at each charge that the defect held. A relaxation stops, often at its first step in the second functional, once it is predicted to gain under 4 meV more in the first or 8 meV in the second, and that gain is counted. One that runs out of steps may have up to 50 meV left. The size correction (after Kumagai and Oba) uses a static permittivity of 14.0 to 14.2 by axis.", "Only its likeliest places were calculated, so a lower one may have been missed. Only the nearest neighbours are listed, so longer bonds may be left out.", "The remaining notes are on the crystal's structure and ground state.", "The gap in r²SCAN is typically 20 to 30% too narrow, by our tests."], "caution": "Some of these results are doubtful; see the notes after them.", "structure": {"cell": {"a": 15.293, "b": 10.789, "c": 10.785, "beta": 134.85}, "sites": [["La", "2a", 0, 0, 0], ["La", "2a", 0, 0.4939, 0], ["La", "4c", 0.03, 0.7764, 0.2831], ["Y", "2b", 0, 0.0609, 0.5], ["Y", "2b", 0, 0.5543, 0.5], ["Y", "4c", 0.0344, 0.2758, 0.7812], ["Y", "4c", 0.2415, 0.2789, 0.7386], ["Y", "4c", 0.2485, 0.5261, 0.9667], ["Y", "4c", 0.2487, 0.0262, 0.5339], ["Y", "4c", 0.2497, 0.2742, 0.249], ["O", "4c", 0.1056, 0.4049, 0.7045], ["O", "4c", 0.114, 0.1517, 0.0087], ["O", "4c", 0.1152, 0.1755, 0.4747], ["O", "4c", 0.1156, 0.9096, 0.5266], ["O", "4c", 0.1232, 0.3699, 0.2684], ["O", "4c", 0.1227, 0.6482, 0.2189], ["O", "4c", 0.123, 0.6698, 0.7568], ["O", "4c", 0.1317, 0.8761, 0.993], ["O", "4c", 0.1519, 0.1361, 0.7811], ["O", "4c", 0.1534, 0.6302, 0.5256], ["O", "4c", 0.1565, 0.4112, 0.0219], ["O", "4c", 0.1591, 0.9171, 0.2917]], "relaxed_in": "r²SCAN", "starting_structure": "a guess, made by putting other elements into another crystal's structure, and relaxing or resizing it with learned potentials"}, "values": {"host_band_gap_eV": 5.19, "stable_charges": [0, -2], "further_charges_may_be_stable": true, "transition_levels": [{"charges": "0/-2", "above_valence_band_eV": 1.85, "below_conduction_band_eV": 3.34}]}, "ground_state": {"method": "r²SCAN", "program": "our DFT code", "energy_above_hull_meV_per_atom": 22, "magnetic_order": "none"}, "notes_on_the_results": {"notes": ["VASP then ran HSE06 on three of the defect's structures and on the perfect cell, with the atoms held. Those are the states that were stable in r²SCAN or might become so, and the hybrid hasn't tested any other charge. The valence-band top is the perfect cell's highest level, moved by r²SCAN's step from its k-point to the true top, and the gap of 5.2 eV is HSE06's by our DFT code.", "As the Fermi level rises through the gap, the defect's charge goes from 0 to −2. (0/−2) lies 1.85 eV above the valence-band top and 3.34 eV below the conduction-band bottom. It takes more than one electron at once (negative U), and there the charge −1 lies 0.43 eV higher. No positive state was found to be stable in the gap.", "Counting from the valence-band top, the study from r²SCAN's energies, in the same gap, has (0/−2) at 1.73 eV.", "At a charge of −2, it has 2 Y at 2.22 to 2.25 Å, 2 La at 2.34 Å and 2 O at 2.69 Å. At a charge of 0, it has 1 O at 1.49 Å.", "At a charge of 0, HSE06 leaves a force of 1.0 eV/Å, net of any in the perfect cell, on an atom, so that state might gain up to some tenths of an eV by relaxing.", "Much of the conduction-band bottom lies on La, whose 4f levels r²SCAN misplaces, so the defect's levels are less sure than usual. No run was made at a positive charge, since the search stops where PBEsol shows no level of the defect's own for more holes, so such a state isn't ruled out.", "HSE06 often makes so wide a gap too narrow, by a few tenths of an eV or, in the widest, by over 2 eV, so levels may lie further from one edge or both than is given, and one just inside the true gap may be missed."], "on_the_method": {"known_error": "This sort of defect wasn't checked systematically, but donors' levels deeper than 0.1 eV were 0.3 eV from measured ones on average, and anion vacancies' 0.5 eV."}}, "run_times": {"this_property": ["Our DFT code, r²SCAN single point (40 atoms, 24 k-points): 25 s on 16 vCPUs (Intel Xeon).", "Our DFT code, HSE06 single point with band energies (40 atoms, 2×2×2 k-mesh, bands at 1 k-point): 6.3 min on 16 vCPUs (Intel Xeon).", "Our DFT code, r²SCAN single point with band energies (40 atoms, 3×3×3 k-mesh, bands at 4 k-points): 33 s on 16 vCPUs (Intel Xeon).", "Our DFT code, r²SCAN DFPT Γ-point phonons, permittivity and Born charges with their ground state (40 atoms, 24 k-points, further k-points of its own for the field's response): 4.6 min on 16 vCPUs (AMD EPYC).", "pydefect, finite-size charge corrections, 8 runs: 2 to 3 s each on 4 vCPUs (AMD EPYC), summing to 22 s.", "Its runs, timed or not, include those on the perfect crystal, and the semilocal search for the defect's structures."]}}